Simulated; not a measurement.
{"formula": "ScMg2Au4Al", "space_group": "R-3m", "property": "Mössbauer parameters", "of": {"nucleus": "197Au"}, "method": {"name": "r²SCAN", "program": "dft", "known_error": "Those of linear gold(I) were 11 to 38% too small, and those of square-planar gold(III) up to 1.9 mm/s off, most of all where the measured one is near zero."}, "notes": ["Spin–orbit coupling is left out, which can move the gradients at and beside Au. In our tests it moved some heavy elements' by next to nothing, and Bi's in Bi₂Se₃ by over half.", "The line was fitted to shifts from −1.47 to +2.45 mm/s, so one outside that range may be further off."], "caution": "Some of these results are doubtful; see the notes after them.", "structure": {"cell": {"a": 4.599, "c": 23}, "sites": [["Sc", "3a", 0, 0, 0], ["Mg", "6c", 0, 0, 0.2494], ["Au", "6c", 0, 0, 0.1263], ["Au", "6c", 0, 0, 0.3818], ["Al", "3b", 0, 0, 0.5]], "relaxed_in": "r²SCAN", "starting_structure": "a calculated one from the Alexandria database"}, "values": {"sites": {"Au1": {"isomer_shift_mm_per_s": null, "quadrupole_splitting_mm_per_s": -0.02}, "Au2": {"isomer_shift_mm_per_s": null, "quadrupole_splitting_mm_per_s": -0.25, "Vzz_1e21_V_per_m2": -2.4, "asymmetry": 0, "Vzz_axis": "along c (towards a neighbouring Al)"}}}, "ground_state": {"method": "r²SCAN", "program": "dft", "energy_above_hull_meV_per_atom": 68, "magnetic_order": "none"}, "notes_on_the_results": {"notes": ["The parameters are for atoms at rest. Velocities are for the γ ray of 77.3 keV. The splitting has the sign of eQVzz, for the ground level's tabulated quadrupole moment Q of +547 mb (Stone, IAEA, INDC(NDS)-0833, 2021). A site's number counts its element's sites in the structure's order.", "At Au1 the isomer shift comes out as +3.74 mm/s.", "At Au1, a coarser mesh of k-points changes the quadrupole splitting by 0.01 mm/s.", "So its gradient, in 10²¹ V/m², isn't given as a value: Vzz = −0.196 along c (along its bonds to Mg and Sc) and η = 0.", "At Au2 the isomer shift comes out as +5.62 mm/s.", "At Au2, a coarser mesh of k-points changes the quadrupole splitting by 0.02 mm/s.", "By Löwdin's projections in the DFT code, Au1's d orbitals hold 9.71 electrons, and dxy + dx²−y² − (dxz + dyz)/2 − dz² is 0.00, with z along the axis of Vzz; Au2's d orbitals hold 9.70 electrons, and dxy + dx²−y² − (dxz + dyz)/2 − dz² is +0.03, with z along the axis of Vzz. These counts move charge from anions to cations, so they compare only between sites with like neighbours, and to about 0.03 electron. A positive imbalance makes Vzz more positive, but uneven p orbitals, which aren't counted, often outweigh it.", "The isomer shift is against a source in Pt, from the density at the nucleus by a straight line that is fitted to the measured shifts of 12 sites. It misses those by nearly a fifth of their range, so the shift isn't given as a value."]}, "run_times": {"this_property": ["r²SCAN single point with electric field gradients (8 atoms, 2,916 k-points): 68 s on 4 vCPUs (Intel Xeon).", "r²SCAN single point with electric field gradients on a coarser k-mesh as a check (8 atoms, 1,372 k-points): 68 s on 4 vCPUs (Intel Xeon).", "r²SCAN single point (8 atoms, 784 k-points): 20 s on 4 vCPUs (AMD EPYC).", "Together these used 10 vCPU-minutes."]}}